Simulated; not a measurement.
{"formula": "La2ZnRhO6", "space_group": "P2_1/c", "property": "vacancy", "of": {"defect": "Rh vacancy", "ends_as": "Zn on Rh's site beside a vacancy of Zn", "charge": 0}, "method": {"name": "r²SCAN supercell, relaxed in a fixed cell", "program": "dft", "known_error": "In 25 pure metals the vacancy's energy was 0.3 eV from the measured one on average and up to 1.1 eV off, and five vacancies other than O's in compounds with a gap were 0.2 to 1.1 eV too low; no alloy or metallic compound was checked, and of magnetic compounds only two oxides, whose O vacancies were 0.3 and 0.9 eV too high."}, "notes": ["It is in a ferromagnetic supercell of 80 atoms that repeats every 11.2 Å.", "In the compound the chemical potential of Rh is at most its element's, and wherever it is lower, the vacancy costs less by as much.", "This functional tends to spread electrons and holes that may really be localised, with a distortion and a deep level, and no starting structure was made to localise a single one.", "Only the neutral defect was calculated, though in a crystal with a gap a charged one may cost less.", "The remaining notes are on the crystal's structure and ground state.", "r²SCAN can choose the wrong magnetic order, or give one to a crystal that really has none."], "caution": "The crystal's structure or ground state is in some doubt; see the notes after the results.", "structure": {"cell": {"a": 5.586, "b": 5.672, "c": 9.612, "beta": 125.11}, "sites": [["La", "4e", 0.2369, 0.0471, 0.7486], ["Zn", "2a", 0, 0, 0], ["Rh", "2d", 0.5, 0, 0.5], ["O", "4e", 0.1604, 0.2066, 0.4527], ["O", "4e", 0.2572, 0.7153, 0.4559], ["O", "4e", 0.3394, 0.0186, 0.2549]], "relaxed_in": "r²SCAN", "starting_structure": "a measured one from the Crystallography Open Database"}, "values": {"formation_energy_with_its_atom_put_in_its_element_eV": 3.89, "the_same_with_no_atom_moved_eV": 7.86, "element_as": "fcc Rh (space group Fm-3m)", "change_of_net_moment_muB": 3.0}, "ground_state": {"method": "r²SCAN", "program": "dft", "energy_above_hull_meV_per_atom": 0, "magnetic_order": "ferromagnetic", "kind_of_order_is_decided_in_this_method": false}, "notes_on_the_results": {"notes": ["Relaxing moves the nearest atoms: 6 O by between 0.05 Å inwards and 0.15 Å outwards. One Zn atom moves into the empty site and leaves its own, so the defect is an antisite beside a vacancy of Zn. The distances that shorten by 0.4 Å or more, to under 3.6 Å, are 1 La–Zn from 6.44 to 3.14 Å, 2 La–Zn from 6.52 to 3.33 Å, 1 O–Zn from 5.88 to 2.01 Å, 2 O–Zn from 4.74 to 2.11 Å and 2 O–Zn from 4.08 to 2.14 Å.", "The crystal's gap in r²SCAN is 0.07 eV, and the vacancy leaves 0.3 electrons in the conduction band or near it, and 3.1 holes in the valence band or near it. Electrons or holes crowd the band of so small a cell, and an estimate of that, 0.10 eV, has been taken off the energy. Even so, the vacancy's energy can lie 0.5 eV from a lone one's.", "A learned potential (PET-OMat) gave DFT its first guess, and found no other low minimum by pushing the atoms around this vacancy. Seven further starting structures for DFT had a new bond between two of the vacancy's anions, or one anion moved into the empty site. Those gave no clearly lower form. The potential also relaxed nearby atoms of other elements into the empty site. Only its lowest result was a further starting structure for DFT, with one Zn moved in from 3.9 Å away. That led to the lowest form. No run began with a new bond between the anions around the site that the Zn left, which might lower the form with the moved Zn. A form with the site still empty could persist behind a barrier, which wasn't calculated. Such a search can miss a still lower form. Also relaxed: the same site from its first guess, 0.89 eV higher (its largest move is La's 0.32 Å); the same site from a starting structure with bonded anions, 2.05 eV higher (its largest move is O's 0.76 Å, its shortest new contact is O–O at 1.48 Å and its highest filled level lies about 0.0 eV above the valence band); the same site from a starting structure with bonded anions, 2.12 eV higher (its largest move is O's 0.72 Å, its shortest new contact is O–O at 1.48 Å and its highest filled level lies about 0.1 eV above the valence band); the same site from a starting structure with bonded anions, 2.17 eV higher; the same site from a starting structure with bonded anions, 2.25 eV higher; the same site from a starting structure with an anion in the empty site, 2.26 eV higher; the same site from a starting structure with an anion in the empty site, 2.72 eV higher. Part of that comparison is only on the relaxation's coarser k-points.", "The remaining notes are on the crystal's structure and ground state.", "The magnetic order is undecided, since the lowest states are too close to rank with confidence.", "The gap depends on the order: in r²SCAN and on the same k-points, another state, with opposed spins and no net moment, has a gap of 0.30 eV.", "Without a U, the gap in r²SCAN of a compound with moments on an open d shell can be several times too narrow.", "The ground state leaves out spin–orbit coupling, which is strong on Rh, and can change or remove the moments, and with them the order and any gap."]}, "run_times": {"this_property": ["The learned potential PET-OMat, relaxations of a supercell with a vacancy (79 atoms, 1 defect position): 66 s on 16 vCPUs (AMD EPYC).", "r²SCAN relaxation in a fixed cell, 9 runs (79 atoms, 16 k-points, spin-polarised): from 2.6 min (8 steps) to 13 min (31 steps) on 16 vCPUs (AMD EPYC), summing to 55 min.", "r²SCAN single point, 5 runs (spin-polarised): from 13 s (20 atoms, 64 k-points) to 9.4 min (79 atoms, 144 k-points) on 16 vCPUs (AMD EPYC), summing to 13 min.", "r²SCAN relaxation in a fixed cell, 2 runs (16 k-points, spin-polarised): 4.5 min (80 atoms, 9 steps) and 13 min (79 atoms, 7 steps) on 16 vCPUs (Intel Xeon).", "r²SCAN single point (79 atoms, 144 k-points, spin-polarised): 19 min on 32 vCPUs (Intel Xeon).", "r²SCAN single point, 2 runs (79 atoms, 16 k-points, spin-polarised): 7.0 to 14 min each on 4 vCPUs (Intel Xeon).", "Together these used 35 vCPU-hours.", "Its runs, timed or not, include those on the perfect crystal, but not any shared ones behind its element's energy.", "Besides those, the learned potential PET-OMat, relaxations with an atom of another element moved into the empty site: 8 min on 16 vCPUs (Intel Xeon), for 64 vacancies at once."]}}